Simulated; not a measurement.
{"formula": "AuInS2", "space_group": "Ibam", "property": "infrared spectrum", "method": {"name": "r²SCAN+rVV10, from the harmonic vibrations at Γ and the Born charges, with the response to a field in r²SCAN", "program": "dft", "known_error": "In our tests of r²SCAN on 200 measured infrared and Raman lines of 41 crystals, half of the frequencies were within 1.6% and nine in ten within 7%, soft ones worst, but no intensity was compared with a measurement."}, "notes": ["By symmetry, the optical modes are 2Ag + 3B1g + 2B2g + 2B3g, seen in Raman spectra alone; 2B1u + 4B2u + 4B3u, seen in infrared spectra alone; and 2Au, seen in neither.", "Only a few kinds of bond are examined in naming a mode's motion, so it may also stretch others.", "The lines are at their harmonic, transverse frequencies. Stability away from Γ wasn't calculated. Intensities are areas, averaged over directions and for a mole of the formula as it's written. A relative one has the largest as 100, and is null where symmetry forbids the line. Brackets give the direction of the field that is absorbed. Only the main shares of the kinetic energy are given.", "The values leave out spin–orbit coupling.", "The remaining notes are on the crystal's structure and ground state.", "The gap in r²SCAN+rVV10 is typically 20 to 30% too narrow, by our tests."], "values": {"infrared_active_lines": 10, "strongest_line_cm-1": 269, "its_intensity_km_per_mol": 316, "total_intensity_km_per_mol": 706, "highest_polar_longitudinal_frequency_cm-1": 334, "lines": [{"frequency_cm-1": 49, "symmetry": "B2g", "relative_intensity": null, "raman_active": true, "kinetic_energy": "In 85%, S 15%"}, {"frequency_cm-1": 50, "symmetry": "Au", "relative_intensity": null, "raman_active": false, "kinetic_energy": "Au 100%"}, {"frequency_cm-1": 54, "symmetry": "B3u (∥ a)", "relative_intensity": 0, "raman_active": false, "kinetic_energy": "Au 94%"}, {"frequency_cm-1": 60, "symmetry": "B2u (∥ b)", "relative_intensity": 1, "raman_active": false, "kinetic_energy": "In 50%, Au 38%"}, {"frequency_cm-1": 63, "symmetry": "B3g", "relative_intensity": null, "raman_active": true, "kinetic_energy": "In 86%"}, {"frequency_cm-1": 72, "symmetry": "B2u (∥ b)", "relative_intensity": 0, "raman_active": false, "kinetic_energy": "Au 90%"}, {"frequency_cm-1": 77, "symmetry": "B1u (∥ c)", "relative_intensity": 0, "raman_active": false, "kinetic_energy": "Au 47%, In 42%"}, {"frequency_cm-1": 97, "symmetry": "B3u (∥ a)", "relative_intensity": 4, "raman_active": false, "kinetic_energy": "In 53%, Au 33%"}, {"frequency_cm-1": 153, "symmetry": "B1g", "relative_intensity": null, "raman_active": true, "kinetic_energy": "In 77%, S 23%"}, {"frequency_cm-1": 259, "symmetry": "B2g", "relative_intensity": null, "raman_active": true, "kinetic_energy": "S 85%, In 15%"}, {"frequency_cm-1": 262, "symmetry": "B3g", "relative_intensity": null, "raman_active": true, "kinetic_energy": "S 86%"}, {"frequency_cm-1": 267, "symmetry": "Au", "relative_intensity": null, "raman_active": false, "kinetic_energy": "S 100%"}, {"frequency_cm-1": 269, "symmetry": "B1u (∥ c)", "relative_intensity": 100, "raman_active": false, "kinetic_energy": "S 72%, In 28%"}, {"frequency_cm-1": 285, "symmetry": "Ag", "relative_intensity": null, "raman_active": true, "kinetic_energy": "S 100%"}, {"frequency_cm-1": 290, "symmetry": "B2u (∥ b)", "relative_intensity": 33, "raman_active": false, "kinetic_energy": "S 78%, In 18%"}, {"frequency_cm-1": 295, "symmetry": "B3u (∥ a)", "relative_intensity": 71, "raman_active": false, "kinetic_energy": "S 83%, In 17%"}, {"frequency_cm-1": 302, "symmetry": "B1g", "relative_intensity": null, "raman_active": true, "kinetic_energy": "S 90%", "motion": "stretches Au–S"}, {"frequency_cm-1": 320, "symmetry": "B3u (∥ a)", "relative_intensity": 13, "raman_active": false, "kinetic_energy": "S 79%, Au 21%", "motion": "stretches Au–S"}, {"frequency_cm-1": 325, "symmetry": "Ag", "relative_intensity": null, "raman_active": true, "kinetic_energy": "S 100%", "motion": "stretches Au–S"}, {"frequency_cm-1": 331, "symmetry": "B2u (∥ b)", "relative_intensity": 0, "raman_active": false, "kinetic_energy": "S 83%, Au 16%", "motion": "stretches Au–S"}, {"frequency_cm-1": 354, "symmetry": "B1g", "relative_intensity": null, "raman_active": true, "kinetic_energy": "S 87%"}]}, "structure": {"cell": {"a": 6.471, "b": 8.847, "c": 6.653}, "sites": [["Au", "4c", 0, 0, 0], ["In", "4b", 0.5, 0, 0.25], ["S", "8j", 0.2056, 0.351, 0]], "relaxed_in": "r²SCAN+rVV10", "starting_structure": "a calculated one from the Alexandria database"}, "ground_state": {"method": "r²SCAN+rVV10", "program": "dft", "energy_above_hull_meV_per_atom": 29, "magnetic_order": "none"}, "notes_on_the_results": {"notes": ["The Born charges, as means over directions and each element's atoms, are 0.32 for Au, 2.81 for In and −1.56 for S. A line's dipole needn't follow from the mean Born charges, since their principal values run from 0.14 to 0.67 for Au, from 1.87 to 3.58 for In and from −1.92 to −0.91 for S.", "The remaining notes are on the crystal's structure and ground state.", "The crystal lies 29 meV per atom above another structure of this formula, one from OQMD in space group R-3m."]}, "run_times": {"this_property": ["r²SCAN+rVV10 finite-difference Γ-point phonons with their ground state (8 atoms, 72 k-points): 28 s on 16 vCPUs (Intel Xeon).", "r²SCAN DFPT permittivity and Born charges with their ground state (8 atoms, 72 k-points, further k-points of its own for the field's response): 25 s on 16 vCPUs (Intel Xeon).", "Together these used 14 vCPU-minutes."]}}